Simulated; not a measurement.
{"material": "amorphous Al₅₀Ta₅₀ oxide", "nominal_atomic_percent": {"Al": 16.67, "O": 66.67, "Ta": 16.67}, "how_its_cells_were_made": "The learned potential PET-MAD-S 1.6 cooled 6 melts of about 102 atoms (starting temperature 3900 to 4300 K) at 85 to 96 K/ps, with its pressure corrected to DFT's, to 45% of their starting temperature, and then to 300 K in a few ps. VASP, in r²SCAN+rVV10 without spin, then relaxed each glass's atoms and volume at 0 K. Springs kept the hot anions from pairing. So fast a quench leaves more disorder than a real glass has, and the composition may really crystallise or unmix.", "cell": "Number 4 of 6. One cell's values scatter about the glass's.", "atoms_in_the_cell": {"Al": 17, "O": 68, "Ta": 17}, "structure": {"method": "A learned potential's quench, last relaxed in r²SCAN+rVV10 by our DFT code.", "cubic_cell_side_angstrom": 10.74, "positions_angstrom": {"Al": [[1.61, 3.89, 2.16], [3.48, 2.86, 6.97], [6.16, 3.25, 1.35], [10.09, 0.77, 7.31], [3.96, 10.45, 3.08], [3.21, 9.6, 7.33], [2.15, 1.11, 8.78], [8.68, 8.85, 7.05], [4.13, 10.15, 0.01], [2.8, 4.51, 5.09], [4.11, 4.71, 0.42], [3.05, 2.04, 0.84], [10.34, 3.0, 9.2], [7.72, 0.94, 0.1], [9.15, 3.38, 1.46], [9.1, 9.35, 9.66], [6.76, 10.41, 4.88]], "O": [[6.95, 3.49, 5.81], [3.83, 6.16, 1.45], [9.19, 1.84, 6.23], [5.89, 3.0, 3.06], [6.72, 7.26, 1.82], [3.85, 5.26, 9.51], [9.26, 10.2, 8.02], [4.97, 9.75, 7.45], [5.03, 6.54, 4.11], [9.0, 5.48, 7.3], [1.79, 1.16, 10.55], [5.38, 9.09, 10.1], [2.44, 3.91, 0.61], [3.26, 4.73, 6.87], [6.44, 8.98, 3.69], [5.91, 7.28, 6.68], [7.66, 9.07, 5.69], [10.61, 8.32, 9.48], [0.59, 10.02, 1.69], [1.9, 9.98, 8.53], [8.25, 8.41, 0.24], [4.24, 3.11, 5.25], [0.31, 4.51, 8.7], [6.33, 0.83, 6.27], [0.26, 1.67, 4.22], [2.78, 8.97, 0.23], [6.79, 10.66, 1.22], [1.63, 2.06, 2.07], [6.0, 4.89, 0.7], [1.4, 6.41, 9.73], [5.04, 2.58, 7.79], [0.37, 1.62, 8.43], [9.63, 1.69, 2.24], [3.88, 8.7, 2.93], [8.74, 3.0, 8.48], [8.94, 6.23, 9.78], [8.99, 9.55, 2.76], [6.92, 0.8, 9.29], [1.92, 2.99, 5.76], [0.52, 0.05, 6.25], [3.5, 7.97, 8.45], [7.61, 8.54, 8.45], [9.65, 3.93, 5.16], [9.35, 0.17, 10.64], [2.38, 8.76, 6.07], [2.69, 4.56, 3.34], [4.61, 2.88, 0.63], [1.53, 7.42, 2.55], [2.53, 6.38, 4.93], [5.22, 0.46, 4.11], [8.53, 5.06, 1.25], [10.72, 6.13, 4.69], [10.07, 7.75, 6.97], [3.98, 0.6, 9.4], [7.64, 2.56, 0.74], [0.19, 8.78, 4.58], [2.59, 0.17, 4.03], [1.33, 6.37, 7.35], [6.25, 6.53, 9.53], [9.58, 7.05, 2.49], [7.86, 6.18, 4.5], [10.68, 4.33, 2.41], [8.42, 3.64, 3.18], [7.7, 1.04, 4.18], [10.29, 2.79, 0.17], [3.88, 0.43, 1.45], [3.01, 0.91, 6.96], [2.54, 2.96, 8.55]], "Ta": [[0.01, 8.52, 2.79], [10.27, 6.41, 8.55], [3.37, 6.9, 3.03], [0.25, 1.02, 1.06], [5.54, 0.84, 8.08], [5.74, 8.02, 8.57], [9.46, 5.43, 3.54], [1.68, 1.1, 5.31], [1.11, 7.42, 5.75], [7.4, 6.26, 0.37], [6.48, 7.36, 4.89], [5.82, 2.29, 4.73], [1.94, 8.28, 9.54], [2.35, 4.92, 8.55], [7.46, 9.07, 1.9], [9.22, 2.18, 4.2], [8.55, 3.75, 6.76]]}}, "density": {"method": "The volume that VASP's r²SCAN+rVV10 gave after the learned potential's quench.", "known_error": "It was 4% from the measured density (root mean square) in 45 oxide glasses and dense films.", "g_per_cm3": 6.2}, "thermal_conductivity": {"method": "Calculated by the harmonic theory of Allen and Feldman, in r²SCAN+rVV10 without spin, by our plane-wave PAW DFT code. That relaxed the cell's atoms again at its volume, to 0.003 eV/Å, and found its force constants by perturbation theory, at 500 eV and Γ. They were interpolated to 4×4×4 wavevectors, with the long-ranged forces of the Born charges. A mode's diffusivity sums its couplings to the others by the heat flux, and we gave that sum's delta function a Gaussian's standard deviation of 1.3 meV, which is four spacings of the lower half of the modes. The modes have Bose–Einstein statistics, and the structure is frozen at every temperature. Anharmonicity, the long free paths of sound waves, any electrons' heat and a film's interfaces are left out.", "known_error": "It usually reads low, and it failed its check on films. For about 55 bulk oxide glasses at room temperature, it gave a median 0.8 of the measured value, and 0.65 to 1.1 for eight in ten. About a quarter of those were measured as diffusivities, which we multiplied by our own heat capacities. For 19 oxide and nitride films the median was 0.8 too, but that range was 0.5 to 1.6, and it predicted the changes between one laboratory's films no better than assuming none. In–Zn and In–Ga–Zn oxides read 0.45 to 0.75, and no oxide of Hf or Zr could be checked. Other temperatures are nearly unchecked, and the cold values can be much lower still, as Si₃N₄'s was at 100 K.", "at_300_k_w_per_m_k": 0.768, "along_x_y_and_z_at_300_k_w_per_m_k": [0.795, 0.752, 0.758], "by_temperature_w_per_m_k": {"100 K": 0.34, "150 K": 0.494, "200 K": 0.612, "250 K": 0.701, "300 K": 0.768, "400 K": 0.858, "500 K": 0.911, "600 K": 0.945}}, "dielectric_response": {"method": "Perturbation theory in r²SCAN+rVV10 by our DFT code, on a shifted 2×2×2 mesh, with the ions' part from the harmonic modes at Γ. One soft mode can dominate that part in a cell.", "known_error": "These weren't themselves checked against measurements. In 356 oxide cells both constants were a median 2% above those of a method in VASP, whose static constant erred by about 25% against measured oxides. That one was 1.6 to 1.8 times too high for five of nine films with much La or Zr, and only 0.4 to 0.6 of the four highest measured constants, those of Nb₂O₅, SrTa₂O₆, LaLuO₃ and a bismuth borate.", "electronic_dielectric_constant": 3.73, "static_dielectric_constant": 13.1, "mean_born_charges_e": {"Al": 3.13, "O": -2.18, "Ta": 5.58}}, "run_times": ["r²SCAN+rVV10 relaxation, perturbation theory with a field and Allen–Feldman sums in our DFT code (102 atoms): 512 s on 16 vCPUs (AMD EPYC)."]}